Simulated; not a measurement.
{"material": "amorphous Y₆₇Hf₂₆Zr₇ oxynitride with 44% N", "family": "amorphous high-κ oxides", "design": {"base": "Y", "second": "Hf", "second_percent": 26, "third": "Zr", "third_percent": 7, "fourth": null, "fourth_percent": 0, "nitrogen": 44}, "nominal_atomic_percent": {"Hf": 10.99, "N": 25.39, "O": 32.32, "Y": 28.33, "Zr": 2.96}, "method": "The learned potential PET-MAD-S 1.6 cooled 6 melts of about 100 atoms (starting temperature 4500 K) at 98 to 300 K/ps, with its pressure corrected to DFT's, to 45% of their starting temperature, and then to 300 K in a few ps. r²SCAN+rVV10 then relaxed each glass's atoms and volume at 0 K. Springs kept the hot anions from pairing. So fast a quench leaves more disorder than a real glass has, and the composition may really crystallise or unmix. VASP then calculated the cells in r²SCAN+rVV10 at one k-point, without spin. A cell counts as relaxed if no force is over 0.15 eV/Å. A learned potential proposes how the ions follow a strain or a field, and directions in which it slides are pinned. That can leave one cell's modulus a fifth too high. The moduli are Voigt's averages, an upper bound. Neighbours are counted within 1.32 times the cation's usual distance to its three nearest anions, and their means are over the cations. The mean bond length averages each kind of bond's median. The formation energy is from the elements' crystals and molecules, whose runs had their own cutoff and k-meshes, with no correction. The electrons' responses are plain r²SCAN's. The spectrum is of independent electrons on a finer mesh, with the empty bands raised by HSE06's shift. Tauc's line is fitted where α is 30,000 to 200,000 per cm, and no gap is given where it ends well below the cells' lowest transitions. The index is at 633 nm, from ε∞ in a finite field, with that spectrum's dispersion.", "check_against_measurements": {"summary": "Against measurements on dense films and bulk glasses of oxides and oxynitrides, this method's mean error, and its root-mean-square error in a change, were: density 1% low and 5% (45 cases); Young's modulus 18% low and 21% (29 cases); index 1% high and 3% (34 cases); dielectric constant κ 3% low and 37% (76 cases); Tauc gap 13% low and 23% (31 cases, and 1 with no value). Over amorphous materials of all sorts, they were 1% high and 2% for 50 bond lengths, and 1% high and 13% for 53 coordination numbers. No formation energy or thermal conductivity was compared.", "properties": {"density": {"bar": "met", "least_change_taken_as_resolved": "12%"}, "Young's modulus": {"bar": "missed, with an error in a change of 21% (23% among films), against a bar of 11% and 64% for predicting no change", "least_change_taken_as_resolved": "26%"}, "refractive index": {"bar": "missed, with an error in a change of 4.1% among films, against a bar of 3.5% and 19% for predicting no change", "least_change_taken_as_resolved": "7%"}, "dielectric constant κ": {"bar": "missed, with an error in a change of 37% (45% among films), against a bar of 15% and 90% for predicting no change", "least_change_taken_as_resolved": "57%"}, "Tauc gap": {"bar": "missed, with an error in a change of 23%, against a bar of 9% and 39% for predicting no change", "least_change_taken_as_resolved": "26%"}, "mean bond length": {"bar": "missed, with an error in a change of 2.7% among films, against a bar of 2% and 22% for predicting no change", "least_change_taken_as_resolved": "4%"}, "mean coordination number": {"bar": "missed, with an error in a change of 13% (15% among films), against a bar of 10% and 69% for predicting no change", "least_change_taken_as_resolved": "17%"}}}, "density_g_per_cm3": {"mean": 6.264, "standard_error": 0.048, "cells": 6}, "youngs_modulus_gpa": {"mean": 113.878, "standard_error": 4.912, "cells": 6}, "refractive_index": {"mean": 2.331, "standard_error": 0.008, "cells": 4}, "static_dielectric_constant": {"mean": 21.847, "standard_error": 0.781, "cells": 4}, "tauc_gap_ev": {"mean": 3.2, "standard_error": 0.108, "cells": 4}, "mean_coordination": {"mean": 5.631, "standard_error": 0.056, "cells": 6}, "mean_bond_length_angstrom": {"mean": 2.254, "standard_error": 0.006, "cells": 6}, "formation_energy_ev_per_atom": {"mean": -2.824, "standard_error": 0.01, "cells": 6}, "reuss_lower_bound_on_youngs_modulus_gpa": 98.766, "neighbours": {"Hf": {"N": {"number": 3.091, "median_distance_angstrom": 2.104}, "O": {"number": 2.242, "median_distance_angstrom": 2.135}}, "N": {"Hf": {"number": 1.333, "median_distance_angstrom": 2.104}, "Y": {"number": 2.634, "median_distance_angstrom": 2.359}, "Zr": {"number": 0.359, "median_distance_angstrom": 2.122}}, "O": {"Hf": {"number": 0.759, "median_distance_angstrom": 2.135}, "Y": {"number": 3.005, "median_distance_angstrom": 2.285}, "Zr": {"number": 0.205, "median_distance_angstrom": 2.139}}, "Y": {"N": {"number": 2.357, "median_distance_angstrom": 2.359}, "O": {"number": 3.427, "median_distance_angstrom": 2.285}}, "Zr": {"N": {"number": 3.056, "median_distance_angstrom": 2.122}, "O": {"number": 2.222, "median_distance_angstrom": 2.139}}}, "spectrum": {"note": "Near and below the gap it includes the defect states that so fast a quench leaves.", "photon_energy_ev": [2.2, 2.7, 3.2, 3.7, 4.2, 4.7, 5.2, 5.7, 6.2], "epsilon_2": [0.0, 0.0, 0.039, 0.569, 1.792, 2.915, 3.949, 4.668, 5.024]}, "notes_on_the_results": {"remarks": ["2 of the 6 melts showed Bragg peaks at first, and ended amorphous only when cooled again, faster.", "HSE06's highest filled and lowest empty levels at Γ, which may be a defect's, lie 3.25, 2.98, 3.32, 3.16 eV apart in the cells. It puts the six levels on each side of the gap 0.77 eV further apart, on average, than r²SCAN does.", "Tauc's line is fitted to the cells' mean r²SCAN spectrum of independent electrons, raised by that much, where α is 30,000 to 200,000 cm⁻¹. α first reaches 10,000 cm⁻¹ at 3.40 eV and 100,000 cm⁻¹ at 4.05 eV.", "The cells' own indices are 2.331, 2.311, 2.336, 2.346, and those cells' mean density is 6.274 g/cm³."]}, "run_times": ["melt and quench on the learned potential PET-MAD-S 1.6 (with VASP's single points, to correct its pressure), 6 runs (97 to 104 atoms): 6,343 to 9,813 s each on 4 vCPUs (AMD EPYC).", "r²SCAN+rVV10 relaxation in VASP, 6 runs (97 to 104 atoms): 430 to 2,096 s each on 16 vCPUs (AMD EPYC, Intel Xeon).", "r²SCAN response to a field in VASP, 4 runs (97 to 104 atoms): 2,278 to 3,383 s each on 16 vCPUs (AMD EPYC).", "r²SCAN+rVV10 force constants in VASP, 4 runs (97 to 104 atoms): 646 to 1,517 s each on 16 vCPUs (AMD EPYC, Intel Xeon).", "r²SCAN+rVV10 elastic constants in VASP, 6 runs (97 to 104 atoms): 936 to 1,872 s each on 16 vCPUs (AMD EPYC, Intel Xeon).", "HSE06 levels in VASP, 4 runs (97 to 104 atoms): 364 to 566 s each on 16 vCPUs (AMD EPYC, Intel Xeon).", "r²SCAN optical spectrum in VASP, 4 runs (97 to 104 atoms): 714 to 1,398 s each on 16 vCPUs (AMD EPYC, Intel Xeon)."]}